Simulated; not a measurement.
{"property": "formation energy and charge levels of a defect in a 2D semiconductor or insulator", "host": "monolayer HfS₂ (1T)", "formula": "HfS2", "defect": "an adatom of Br", "symbol": "Br_ad", "series": ["Adatoms on monolayer HfS₂, with what is put in changing", "Monolayers with Br as an adatom, with the host changing"], "method": "Plane-wave PAW DFT in our DFT code, on a free-standing monolayer that repeats only in its plane, with no symmetry and no vibrations. r²SCAN+rVV10 made 77 rough relaxations in a cell of 36 sites at one k-point, from different sites, remade bonds, random moves and net spins, and from the lowest neutral shapes among 120 relaxations in a learned potential. The search had no starts from the learned potential PET-MAD. In 3,051 other cases its starts gave a neutral form over 0.1 eV (4% of a typical gap) below the other first starts' in 1.0%, and such a form of another defect in 2.4%. That test covered only neutral states. r²SCAN+rVV10 relaxed the lowest few at each charge in the main cell of 108 sites at Γ, and HSE06, which has no dispersion here, relaxed the lowest few of those, and each charge's shape at the next. r²SCAN+rVV10 also tried HSE06's lowest. rev-vdW-DF2 relaxed only r²SCAN+rVV10's lowest, or failing that HSE06's. Each of these three functionals has its own lattice, which is held. Forces were brought under 0.025 eV/Å. The charges from −2 to +2 were tried. The screened hybrid is a single point on HSE06's structure. It is r²SCAN with a share of exact exchange that follows the sheet's calculated screening, from 10% at short range to 100% at long range. Spin–orbit coupling is only in the values that name it, which are single points with any moment along the normal. Each listed charge's lowest state in the main cell was tested by our DFT code's search for lower electronic states. A charged cell is corrected to a lone defect by our own form of the dielectric-slab correction (after Komsa and others, Phys. Rev. X 4, 031044), with r²SCAN+rVV10's static polarisabilities and the far atoms' potentials.", "lab_check_and_known_error": "This kind missed its lab check for levels, sites and ionisation energies, and passed it for the type of doping. The levels were measured by tunnelling in Mo and W dichalcogenides on substrates, while these sheets are free, and are themselves uncertain by 0.1 to 0.35 eV. With spin–orbit shifts added, HSE06's one-electron levels missed 21 measured depths by 0.30 eV on average (14% of the gap, against a mark of 10%), mostly by being shallower, and ordered 87% of clearly different pairs rightly. Its charge transition levels missed 12 by 0.29 eV (15%), the screened hybrid's by 0.27 (14%), and both ordered only 55% rightly. HSE06 had the measured type of doping in 24 of 26 cases, and the site, shape or spin in 10 of 14, some of them measured on thicker crystals, and two hosts' ionisation energies missed by 3% on average. Before doubtful measurements were set aside those were 25 of 29, 10 of 15 and, for three hosts, 6%. No formation energy was checked against a measurement. In r²SCAN+rVV10, and mostly in Mo and W dichalcogenides, a cell about twice as large moved formation energies and levels by 0.02 eV on average (under 1% of the mean energy or gap), though a shallow carrier's can move by 0.2. In that functional VASP repeated 49 formation energies to 0.02 eV on average (0.7% of their mean size), and 99 levels to under 0.01 eV (0.3% of the gap). In 59 cases from across this kind, a search with three times the starts found an HSE06 state that was over 0.1 eV lower (4% of a typical gap) at 10 of 195 charges, by up to 0.85 eV, though at none in a Mo or W dichalcogenide.", "definitions": "A defect counts as named while its guests stay near their sites and no other atom leaves its own by most of a bond. Other defects of the same atoms, such as swaps, weren't searched in full. Charge transition levels are thermodynamic, between the lowest shapes and spins found at each charge, and include the weakly screened energy of charging a sheet in vacuum. Of the band gaps, only the screened hybrid's and G₀W₀'s have that energy too, so a level just beyond another method's edge (a negative depth) can be inside a free sheet's gap. The screened hybrid's depths can be a few tenths of an eV too large, as its gap is mostly wider than G₀W₀'s and lacks spin–orbit coupling. A substrate or a dielectric would narrow the gap, and make donors and acceptors shallower. A carrier spreads over the cell if its mean weight on the outer half of the atoms is over 60% of that on all. A charge that is only such a carrier isn't counted, and a method that doesn't hold a charge has no value for its levels. A defect that is positive at mid-gap acts as a donor, and one that is negative as an acceptor, while a neutral one may still be a deep trap. There two charges are given where a level lies within 0.1 eV, and a neutral defect's spread carrier counts as given up. The screening length is 2π times the in-plane polarisability. One-electron levels are Kohn–Sham eigenvalues above that method's valence band, aligned by the far atoms with no charge correction. They're among the ten bands on either side of the last filled one, less those that spread over the cell. Without spin or spin–orbit coupling each holds two electrons. HSE06's solid reservoirs have r²SCAN+rVV10's cells, which are scaled to its own minimum unless they hold layers, chains or molecules. In a limit that is rich in one of the host's elements, the monolayer sets the other's, and no further compound is considered. A method in which the monolayer is unstable against its elements has no such limits. Heights count from the bent sheet, and nearest atoms are in Å from the defect's middle, with z along the normal. Moments are Hirshfeld's. A small v is a vacancy.", "notes": ["At the charge +2, r²SCAN+rVV10 didn't hold a further hole at the defect.", "At the charge -2, r²SCAN+rVV10 didn't hold a further electron at the defect."], "host_values": {"lattice_constants_Å": {"HSE06": [3.649], "r²SCAN+rVV10": [3.633], "rev-vdW-DF2": [3.629]}, "bonds_in_HSE06_Å": {"Hf–S": [2.55]}, "band_gap_eV": {"HSE06": 2.18, "screened hybrid": 3.05, "r²SCAN+rVV10": 1.63, "rev-vdW-DF2": 1.22, "r²SCAN+rVV10 with spin–orbit coupling": 1.56, "G₀W₀ from r²SCAN, on HSE06's structure": 3.04}, "valence_band_from_the_vacuum_eV": {"HSE06": -7.06, "screened hybrid": -7.5, "r²SCAN+rVV10": -6.71, "rev-vdW-DF2": -6.52, "r²SCAN+rVV10 with spin–orbit coupling": -6.64}, "static_screening_length_in_r²SCAN+rVV10_Å": 101.8, "carriers_trapped_by_the_perfect_sheet": {"about": "In the same cells and methods, the sheet with no defect was searched for a pair of holes or of electrons that traps itself, from joined atoms and broken bonds, and in HSE06 for a single carrier, from a few distortions. A positive depth means that they are lower trapped than in the band, and a negative one that the state is metastable. No barrier to trapping was calculated, and none of this was checked against a measurement.", "states": [{"carriers": "two holes", "structure_in_HSE06": "Of the host's atoms, these have drawn together: S–S from 3.65 to 2.09 Å. Of the host's atoms, these have drawn apart: Hf–S from 2.55 to 3.66 Å (×2). The sheet bends by 0.2 Å across the cell.", "transition": "(+2/0)", "above_the_valence_band_eV": {"HSE06": -0.27, "screened hybrid": 0.06, "r²SCAN+rVV10": -0.7}}]}, "formation_energy_eV_per_formula_unit": {"HSE06": -5.32, "r²SCAN+rVV10": -5.21, "rev-vdW-DF2": -4.72}}, "formation_energy_when_neutral_eV": {"from solid Br (Cmce)": {"HSE06": 0.84, "r²SCAN+rVV10": 0.86, "rev-vdW-DF2": 0.8}}, "energy_released_as_the_free_neutral_atom_joins_the_sheet_eV": {"HSE06": 0.33, "r²SCAN+rVV10": 0.61, "rev-vdW-DF2": 0.74}, "charge_with_the_Fermi_level_at_mid_gap": {"HSE06": "+1 or -1", "screened hybrid": "+1 or -1", "r²SCAN+rVV10": "+1 or -1", "rev-vdW-DF2": "+1 or -1"}, "charges_stable_within_the_gap": {"HSE06": [1, -1], "screened hybrid": [1, -1]}, "charge_transition_levels": [{"transition": "(+1/0)", "from_the_vacuum_eV": {"HSE06": -5.81, "screened hybrid": -5.89, "r²SCAN+rVV10": -5.89, "rev-vdW-DF2": -5.9, "r²SCAN+rVV10 with spin–orbit coupling": -5.89}, "above_the_valence_band_eV": {"HSE06": 1.24, "screened hybrid": 1.6, "r²SCAN+rVV10": 0.82, "rev-vdW-DF2": 0.61, "r²SCAN+rVV10 with spin–orbit coupling": 0.75}, "below_the_conduction_band_eV": {"HSE06": 0.94, "screened hybrid": 1.45, "r²SCAN+rVV10": 0.8, "rev-vdW-DF2": 0.61, "r²SCAN+rVV10 with spin–orbit coupling": 0.81}, "notes_on_the_results": {"caution": ["In HSE06 the charge 0 is never the lowest (negative U)."]}}, {"transition": "(0/-1)", "from_the_vacuum_eV": {"HSE06": -6.08, "screened hybrid": -6.13, "r²SCAN+rVV10": -6.04, "rev-vdW-DF2": -6.09, "r²SCAN+rVV10 with spin–orbit coupling": -6.03}, "above_the_valence_band_eV": {"HSE06": 0.97, "screened hybrid": 1.37, "r²SCAN+rVV10": 0.67, "rev-vdW-DF2": 0.43, "r²SCAN+rVV10 with spin–orbit coupling": 0.61}, "below_the_conduction_band_eV": {"HSE06": 1.21, "screened hybrid": 1.69, "r²SCAN+rVV10": 0.96, "rev-vdW-DF2": 0.79, "r²SCAN+rVV10 with spin–orbit coupling": 0.95}, "notes_on_the_results": {"caution": ["In HSE06 the charge 0 is never the lowest (negative U)."]}}, {"transition": "(+1/-1)", "from_the_vacuum_eV": {"HSE06": -5.95, "screened hybrid": -6.01, "r²SCAN+rVV10": -5.96, "rev-vdW-DF2": -6.0, "r²SCAN+rVV10 with spin–orbit coupling": -5.96}, "above_the_valence_band_eV": {"HSE06": 1.11, "screened hybrid": 1.49, "r²SCAN+rVV10": 0.74, "rev-vdW-DF2": 0.52, "r²SCAN+rVV10 with spin–orbit coupling": 0.68}, "below_the_conduction_band_eV": {"HSE06": 1.07, "screened hybrid": 1.57, "r²SCAN+rVV10": 0.88, "rev-vdW-DF2": 0.7, "r²SCAN+rVV10 with spin–orbit coupling": 0.88}}], "agreement_of_the_methods": "HSE06, r²SCAN+rVV10 and rev-vdW-DF2 agree on the sign of the formation energy from the elements, and span 0.06 eV, or 7% of the largest. HSE06, screened hybrid, r²SCAN+rVV10 and rev-vdW-DF2 agree on its charge at mid-gap, though a level lies close to there. From the vacuum, the 4 functionals' (+1/0) levels span 0.09 eV, or 4% of HSE06's gap. From the vacuum, the 4 functionals' (0/-1) levels span 0.09 eV, or 4% of HSE06's gap. From the vacuum, the 4 functionals' (+1/-1) levels span 0.06 eV, or 3% of HSE06's gap.", "states": [{"charge": 1, "method": "HSE06", "net_spin_μB": 0, "structure": "One Br lies 2.09 Å beyond the sheet's outer plane of atoms, in line with a site of S along the normal, with 1 S at 2.16 Å.", "Bader_charges_e": ["Br +0.04"], "one_electron_levels_in_the_gap_eV": {"HSE06": ["2.05: empty, 49% on Hf, 45% on S, 6% on Br"], "r²SCAN+rVV10 with spin–orbit coupling": ["1.39 (×2): empty"]}, "charge_correction_eV": 0.52, "nearest_atoms": ["Br 0.00 0.00 3.44", "S 0.00 0.00 1.28", "S 1.80 -3.14 1.36", "S -1.80 -3.14 1.36", "S 3.62 0.02 1.36", "S 1.82 3.13 1.36", "S -3.63 0.02 1.36", "S -1.83 3.13 1.36", "Hf 0.00 -2.26 -0.17", "Hf 1.96 1.14 -0.17", "Hf -1.97 1.14 -0.16"]}, {"charge": 0, "method": "HSE06", "net_spin_μB": 1, "structure": "One Br lies 2.58 Å beyond the sheet's outer plane of atoms, in line with a site of S along the normal, with 1 S at 2.59 Å.", "largest_moments_μB": ["Br 0.60", "S 0.18"], "Bader_charges_e": ["Br -0.20"], "one_electron_levels_in_the_gap_eV": {"HSE06": ["0.40: up, filled, 51% on S, 39% on Br, 10% on Hf", "1.92: down, empty, 36% on S, 34% on Hf, 30% on Br"], "r²SCAN+rVV10 with spin–orbit coupling": ["0.47: filled", "1.27: empty"]}, "nearest_atoms": ["Br 0.00 0.00 3.99", "S 0.00 0.01 1.40", "S 1.81 -3.15 1.42", "S -1.82 -3.15 1.42", "S 3.64 0.01 1.42", "S -3.64 0.01 1.42", "S 1.82 3.16 1.42", "S -1.83 3.16 1.42", "Hf 0.00 -2.12 -0.04"], "next_states_found": [{"higher_by_eV": {"HSE06": 0.19}, "net_spin_μB": 1, "structure": "One Br lies 1.91 Å beyond the sheet's outer plane of atoms, bridging two atoms, with 1 S at 2.60 Å and 1 Hf at 2.87 Å. The sheet bends by 0.2 Å across the cell."}]}, {"charge": -1, "method": "HSE06", "net_spin_μB": 0, "structure": "One Br lies 2.00 Å beyond the sheet's outer plane of atoms, in line with a site of Hf along the normal, with 1 Hf at 2.63 Å. The sheet bends by 0.4 Å across the cell.", "Bader_charges_e": ["Br -0.58"], "one_electron_levels_in_the_gap_eV": {"HSE06": [], "r²SCAN+rVV10 with spin–orbit coupling": []}, "charge_correction_eV": 0.53, "nearest_atoms": ["Br 0.00 0.00 3.84", "Hf 0.01 -0.01 1.22", "S 0.01 2.47 1.87", "S -2.14 -1.25 1.87", "S 2.15 -1.24 1.87"], "next_states_found": [{"higher_by_eV": {"HSE06": 0.94}, "net_spin_μB": 0, "structure": "One Br lies 2.69 Å beyond the sheet's outer plane of atoms, in line with a site of S along the normal, with 1 S at 2.66 Å."}]}], "lowest_neutral_shapes_of_the_search": [{"method": "r²SCAN+rVV10, roughly, in the small cell", "above_the_lowest_eV": 0.0, "net_spin_μB": 1, "structure": "One Br lies 2.50 Å beyond the sheet's outer plane of atoms, in line with a site of S along the normal, with 1 S at 2.54 Å."}, {"method": "r²SCAN+rVV10, roughly, in the small cell", "above_the_lowest_eV": 0.24, "net_spin_μB": 1, "structure": "One Br lies 1.94 Å beyond the sheet's outer plane of atoms, bridging two atoms, with 1 S at 2.61 Å and 1 Hf at 2.95 Å."}], "run_times": ["r²SCAN+rVV10 single point in our DFT code (36 atoms): 14 s on 4 vCPUs (AMD EPYC).", "r²SCAN+rVV10 rough relaxations of the search, up to eight in turn, in our DFT code, 15 runs (37 atoms): 85 to 6,281 s each on 4 vCPUs (AMD EPYC 9755).", "relaxations with a learned potential, and not DFT (37 atoms): 5 s on one shared H100.", "r²SCAN+rVV10 single point in our DFT code, 5 runs (108 to 109 atoms): 43 to 210 s each on 16 vCPUs (AMD EPYC, AMD EPYC 9755).", "r²SCAN+rVV10 relaxation in our DFT code, 8 runs (109 atoms): 147 to 5,175 s each on 16 vCPUs (AMD EPYC 9755, Intel Xeon Platinum 8488C).", "HSE06 single point in our DFT code (108 atoms): 17 s on one H200.", "HSE06 relaxation in our DFT code, 8 runs (109 atoms): 13 to 29 s each on one H100.", "HSE06 search for a lower electronic state in our DFT code, 3 runs (109 atoms): 34 to 55 s each on one H100.", "r²SCAN+rVV10 search for a lower electronic state in our DFT code, 3 runs (109 atoms): 449 to 525 s each on 16 vCPUs (AMD EPYC 9755).", "screened hybrid single point in our DFT code (108 atoms): 38 s on one H200.", "screened hybrid single point with a search for a lower electronic state in our DFT code, 3 runs (109 atoms): 43 to 96 s each on one H100.", "rev-vdW-DF2 single point in our DFT code (108 atoms): 30 s on 16 vCPUs (AMD EPYC).", "rev-vdW-DF2 relaxation with a search for a lower electronic state in our DFT code, 3 runs (109 atoms): 120 to 365 s each on 16 vCPUs (AMD EPYC 9755).", "r²SCAN+rVV10 spin–orbit single point in our DFT code (108 atoms): 22 s on one H100.", "r²SCAN+rVV10 spin–orbit single point with a search for a lower electronic state in our DFT code, 3 runs (109 atoms): 22 to 33 s each on one H100."]}